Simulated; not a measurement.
{"title": "The residual resistivity of CuAl2 (θ phase) with S on sites of Al, 11.9 for each 100 of all its sites, which is 18% of its Al sites", "composition, at.%": {"Cu": 33.3, "Al": 54.8, "S": 11.9}, "the perfect crystal": "CuAl2 (θ phase), I4/mcm (140)", "series": ["The residual resistivity of CuAl2 (θ phase) with S on sites of Al", "The residual resistivity of CuAl2 (θ phase) with defects, about 12 for each 100 of all the crystal's sites", "The residual resistivity of aluminides with S on sites of Al, about 12 for each 100 of all the crystal's sites"], "method": "The Kubo–Greenwood formula, summed by our own script on the levels and velocities of plane-wave PAW DFT in VASP 6.6.1, in r²SCAN, PBEsol and LDA, all on structures that PBEsol relaxed at 400 eV on 2×2×2 k-points. Each method has one self-consistent run on each cell, on 8 other inequivalent k-points, at 400 eV, with a Gaussian smearing of 0.1 eV and the PBE PAW datasets Al, S and Cu. The runs have no spin, and no moments were tried. A periodic cell conducts perfectly by itself, so each one's conductivity, as a mean over directions, was summed with an added scattering rate η of 0.1 to 0.5 eV (a Lorentzian's half width), and fitted to 1/(ρ + aη) + cη. The result is the cells' mean ρ, and the extrapolation is our own. The atoms are at rest, so it leaves out phonons, as well as grain boundaries, surfaces, spin–orbit coupling and localisation beyond the cell.", "structures found by": "Three supercells of different shapes each had 70 Cu and 140 Al sites. In each, 25 random Al atoms were replaced by S. Each cell was shaken and relaxed on the learned potential PET-MAD, and PBEsol then relaxed its atoms and its cell. The disorder is frozen in, and wasn't annealed. We didn't calculate whether the crystal would hold so much, or would hold it in this form, so a real film may instead have other defects, clusters or a second phase.", "our tests": "We compared about 680 of our results with about 3 defects for each 100 sites, in PBEsol, with the dilute limit by another method and program, which they needn't match exactly. In hosts with ample carriers, about 530 defects with no spin gave a median of 0.99 times that limit, with four fifths between 0.78 and 1.22 times, and all between 0.3 and 2.5. Another 70 weak scatterers, whose limit is under 5 µΩ·cm, gave 0.8 to 2.3 times, and 34 that were run with spin 0.2 to 1.9. In semimetals and other hosts with few carriers, 46 gave 0.1 to 3.3 times. That leaves out the cases that we call unresolved and ten whose guests lay in another place, and no larger amount was compared. The functionals share these errors, so their spread is no bound on them.", "lab check": "This method narrowly passed its lab check on crystals. r²SCAN (or PBEsol, for three with moments) was off by a factor of 1.32 on average, where our limit for passing is 1.35, against the measured residual resistivities of 21 crystals with 2 to 26% of vacancies or solutes. It gave 0.6 to 1.3 times the measured value, but 3.5 times for one nitride whose perfect crystal is unstable. It put in the right order all ten pairs that differ only in amount, and whose measured values differ by over 20%. None had interstitials or exchanged atoms, and none was of NiAl, TiN, Ru, Mo, Rh or Ir.", "doubts": ["Some of these results are doubtful; see the notes after them."], "results": {"r²SCAN": {"the residual resistivity, in µΩ·cm": 112, "the same from each cell alone, µΩ·cm": [106, 107, 124], "the same from η of 0.2 to 0.6 eV, µΩ·cm": 115, "the same for the perfect crystal, which should give zero, µΩ·cm": 0.8, "states at the Fermi level, per eV and atom": 0.26, "the perfect crystal's states there": 0.29}, "PBEsol": {"the residual resistivity, in µΩ·cm": 104, "the same from each cell alone, µΩ·cm": [101, 98.0, 112], "the same from η of 0.2 to 0.6 eV, µΩ·cm": 105, "the same for the perfect crystal, which should give zero, µΩ·cm": 0.7, "states at the Fermi level, per eV and atom": 0.29, "the perfect crystal's states there": 0.31}, "LDA": {"the residual resistivity, in µΩ·cm": 103, "the same from each cell alone, µΩ·cm": [101, 96.6, 111], "the same from η of 0.2 to 0.6 eV, µΩ·cm": 104, "the same for the perfect crystal, which should give zero, µΩ·cm": 0.7, "states at the Fermi level, per eV and atom": 0.29, "the perfect crystal's states there": 0.31}}, "the methods' range, as % of their mean": 8, "the resistivity over the number of defects for each 100 of all the sites, µΩ·cm": {"r²SCAN": 9.4, "PBEsol": 8.7, "LDA": 8.7}, "each element's rough share of the states at the Fermi level within the atoms' spheres, in r²SCAN, %": {"Cu": 54, "Al": 35, "S": 12}, "the relaxed cells, in PBEsol": {"density, g/cm³": 4.42, "the perfect crystal's density, g/cm³": 4.49, "swelling over the perfect crystal with as many sites, % by volume (unsure by 0.5 points or more)": 3.2, "the largest principal strain of any cell against the perfect crystal, at equal volumes, % (unsure by up to 2 points)": 1.9, "rms move of the atoms from their sites, Å": 0.44, "shortest and typical distance from an atom of the first element to the nearest of the second, Å": {"S–S": [2.9, 3.3], "S–Cu": [2.28, 2.38], "S–Al": [2.28, 2.38], "Cu–Cu": [2.36, 2.45], "Cu–Al": [2.36, 2.48], "Al–Al": [2.6, 2.73]}}, "the first cell": {"vectors, Å": [[-12.145, -5.93, 4.881], [-6.156, 12.024, -4.883], [-3.008, -9.01, -12.274]], "atoms, Å": [["Al", -17.19, -1.73, -10.1], ["Al", -16.14, -6.84, -7.37], ["Al", -16.55, -4.6, -9.79], ["Al", -17.38, -3.74, -7.23], ["Al", -14.16, 1.16, -12.27], ["Al", -13.37, -4.22, -9.25], ["Al", -13.26, -1.88, -12.28], ["Al", -14.32, -0.79, -9.77], ["Al", -10.25, -1.07, -11.97], ["Al", -10.07, 0.92, -14.71], ["Al", -11.12, 1.97, -12.21], ["Al", -13.27, -9.97, -4.84], ["Al", -12.99, -8.23, -7.43], ["Al", -14.0, -7.16, -4.9], ["Al", -10.0, -6.93, -7.37], ["Al", -9.96, -5.03, -9.73], ["Al", -11.17, -4.04, -7.4], ["Al", -8.14, 1.0, -12.13], ["Al", -6.99, -3.92, -9.76], ["Al", -6.92, -2.02, -12.17], ["Al", -8.09, -0.99, -9.92], ["Al", -8.12, -4.98, -7.37], ["Al", -13.19, 2.18, -9.77], ["Al", -6.98, -7.86, -7.19], ["Al", -8.2, -6.8, -4.92], ["Al", -5.05, -2.0, -9.82], ["Al", -4.04, -4.9, -9.71], ["Al", -5.1, -3.9, -7.32], ["Al", -11.16, -8.0, -4.91], ["Al", -16.17, -0.77, -7.49], ["Al", -16.29, 1.08, -9.9], ["Al", -17.32, 2.18, -7.44], ["Al", -14.29, 1.11, -7.47], ["Al", -13.21, -2.02, -7.44], ["Al", -11.28, 4.03, -9.77], ["Al", -10.19, 1.0, -9.9], ["Al", -11.19, 2.0, -7.46], ["Al", -13.96, -10.76, -2.26], ["Al", -7.19, 2.02, -9.79], ["Al", -7.87, 4.89, -9.77], ["Al", -10.09, -6.87, -2.53], ["Al", -10.18, -5.02, -4.96], ["Al", -11.07, -4.04, -2.36], ["Al", -8.29, 0.81, -7.38], ["Al", -7.08, -3.91, -4.86], ["Al", -7.05, -2.08, -7.35], ["Al", -8.01, -1.11, -4.93], ["Al", -17.35, -1.94, -5.02], ["Al", -4.07, -0.91, -7.32], ["Al", -16.17, -4.94, -4.73], ["Al", -5.16, -2.02, -4.98], ["Al", -10.1, 5.05, -7.46], ["Al", -4.01, -5.01, -4.91], ["Al", -5.07, -3.97, -2.37], ["Al", -14.27, -4.85, -2.5], ["Al", -13.17, -7.97, -2.39], ["Al", -2.2, -0.95, -4.89], ["Al", -11.16, -8.01, -0.17], ["Al", -16.14, -0.77, -2.25], ["Al", -15.88, 0.8, -5.0], ["Al", -16.87, 1.84, -2.23], ["Al", -8.13, -5.04, -2.47], ["Al", -13.25, 2.16, -4.91], ["Al", -13.39, 4.17, -7.49], ["Al", -14.35, 5.21, -4.91], ["Al", -14.2, 1.23, -2.4], ["Al", -13.22, -3.93, -0.03], ["Al", -13.35, -1.8, -2.47], ["Al", -14.24, -0.77, 0.06], ["Al", -10.21, -0.93, -2.45], ["Al", -10.26, 1.01, -4.97], ["Al", -11.21, 2.2, -2.46], ["Al", -8.19, 6.89, -7.38], ["Al", -6.85, 2.2, -5.0], ["Al", -7.27, 4.02, -7.32], ["Al", -8.44, 4.97, -4.99], ["Al", -11.36, -1.99, -0.03], ["Al", -16.3, 5.19, -2.7], ["Al", -10.18, -4.99, 0.02], ["Al", -11.31, -3.95, 2.37], ["Al", -7.12, -3.87, -0.11], ["Al", -6.99, -2.1, -2.48], ["Al", -8.21, -0.75, -0.38], ["Al", -4.23, -1.23, -2.5], ["Al", -4.01, 0.98, -4.93], ["Al", -5.16, 2.16, -2.3], ["Al", -1.91, 1.23, -2.18], ["Al", -7.19, 7.7, -4.79], ["Al", -1.21, -1.91, -2.46], ["Al", -1.89, -1.24, 0.03], ["Al", -14.27, 7.3, -2.58], ["Al", -13.24, 2.13, -0.01], ["Al", -13.04, 4.06, -2.73], ["Al", -10.31, 4.99, -2.52], ["Al", -10.19, 6.95, -4.84], ["Al", -11.12, 8.13, -2.52], ["Al", -10.17, 1.09, -0.14], ["Al", -13.95, -7.06, -9.91], ["Al", -8.25, 6.87, -2.29], ["Al", -6.91, 2.01, -0.07], ["Al", -10.9, -4.14, -12.48], ["Al", -4.02, 5.21, -2.34], ["Al", -16.44, 0.83, 0.36], ["Al", -10.64, -7.84, -9.87], ["Al", -10.21, -10.56, -9.38], ["Al", -8.06, -5.03, -12.2], ["Al", -6.72, -9.92, -9.79], ["Al", -7.95, -6.8, -9.87], ["Al", -17.18, -7.85, -9.8], ["Al", -13.1, -1.83, 2.39], ["Al", -5.05, -3.82, -12.31], ["Al", -14.68, -11.18, -7.41], ["Al", -19.26, -3.76, -10.02], ["Al", -19.32, -2.0, -12.22], ["Al", -14.4, -12.79, -4.94], ["S", -5.19, -8.26, -8.84], ["S", -14.49, -5.36, -6.38], ["S", -11.93, -2.96, -10.73], ["S", -9.38, 5.33, -11.43], ["S", -12.7, -3.58, -3.95], ["S", -14.17, -0.98, -4.94], ["S", -9.91, -0.75, -8.29], ["S", -18.93, -2.14, -8.24], ["S", -10.56, -1.36, -5.06], ["S", -5.63, 2.41, -8.0], ["S", -18.54, 2.43, -3.73], ["S", -11.73, 3.68, -5.88], ["S", -8.53, 0.55, -3.28], ["S", -5.07, 3.82, -5.22], ["S", -14.58, 5.64, -0.92], ["S", -5.91, -2.16, 0.98], ["S", -14.9, -5.19, -11.33], ["S", -9.1, -0.73, 1.78], ["S", -7.09, 3.53, -2.88], ["S", -17.14, 3.12, -0.12], ["S", -8.47, -0.63, -13.82], ["S", -15.8, -0.43, -13.08], ["S", -11.6, -10.15, -7.38], ["S", -3.65, 0.19, -0.77], ["S", -4.19, -7.05, -12.01], ["Cu", -18.22, -5.81, -8.57], ["Cu", -6.02, 0.08, -11.01], ["Cu", -15.08, -2.88, -10.98], ["Cu", -15.33, -2.84, -8.55], ["Cu", -12.12, 0.0, -13.43], ["Cu", -12.31, 0.17, -11.0], ["Cu", -15.16, -8.96, -6.18], ["Cu", -15.22, -8.87, -3.65], ["Cu", -12.02, -6.17, -8.67], ["Cu", -12.13, -6.11, -6.22], ["Cu", -8.97, -3.05, -11.02], ["Cu", -9.1, -2.97, -8.55], ["Cu", -9.03, -8.91, -6.16], ["Cu", -15.3, 3.11, -8.63], ["Cu", -5.99, -5.92, -8.56], ["Cu", -6.14, -5.85, -6.08], ["Cu", -18.3, 0.13, -8.59], ["Cu", -18.04, 0.17, -6.11], ["Cu", -15.32, -2.83, -6.08], ["Cu", -15.5, -2.83, -3.57], ["Cu", -12.24, 0.04, -8.56], ["Cu", -12.38, 0.12, -6.13], ["Cu", -9.2, 2.98, -11.02], ["Cu", -9.2, 2.97, -8.6], ["Cu", -12.18, -6.0, -3.67], ["Cu", -12.21, -5.97, -1.2], ["Cu", -9.17, -3.04, -6.12], ["Cu", -9.1, -3.04, -3.66], ["Cu", -6.16, -0.04, -8.58], ["Cu", -6.19, 0.03, -6.14], ["Cu", -6.02, -5.94, -3.68], ["Cu", -12.23, 6.07, -6.1], ["Cu", -3.09, -2.95, -6.11], ["Cu", -3.13, -3.03, -3.67], ["Cu", -18.1, 0.01, -3.66], ["Cu", -6.2, 5.84, -6.05], ["Cu", -15.29, 3.05, -6.16], ["Cu", -15.24, 3.13, -3.73], ["Cu", -15.15, -2.86, -1.16], ["Cu", -3.05, 3.01, -3.59], ["Cu", -12.28, 0.25, -3.66], ["Cu", -12.19, 0.11, -1.28], ["Cu", -9.05, 2.8, -6.16], ["Cu", -9.16, 2.87, -3.72], ["Cu", -12.31, -5.95, 1.23], ["Cu", -12.08, -6.07, 3.64], ["Cu", -9.16, -2.92, -1.25], ["Cu", -9.32, -2.95, 1.18], ["Cu", -5.99, 0.11, -3.72], ["Cu", -6.11, 0.05, -1.31], ["Cu", -9.07, 8.81, -6.08], ["Cu", -8.97, 8.9, -3.59], ["Cu", -15.01, 3.35, -1.28], ["Cu", -18.3, -5.96, -11.03], ["Cu", -12.28, 6.24, -3.66], ["Cu", -12.2, 6.12, -1.19], ["Cu", -12.23, 0.16, 1.16], ["Cu", -15.14, -8.82, -8.62], ["Cu", -9.09, 3.06, -1.31], ["Cu", -11.89, -6.13, -11.16], ["Cu", -6.36, 5.64, -3.55], ["Cu", -9.04, -2.85, -13.44], ["Cu", -12.58, -11.92, -8.63], ["Cu", -12.44, -11.93, -6.19], ["Cu", -8.63, -8.86, -11.12], ["Cu", -8.71, -8.82, -8.63], ["Cu", -3.07, 3.28, -1.25], ["Cu", -5.96, -5.84, -11.07], ["Cu", -9.2, 3.0, -15.97], ["Cu", -9.11, 2.9, -13.51]]}, "notes_on_the_results": {"doubts": ["In the relaxation up to 18% of a cell's atoms on sites moved by over 0.6 Å, so the lattice has partly rebuilt itself, and the name says only how it began."]}, "run_times": ["relaxations with the learned potential PET-MAD, and not DFT, 4 runs (210 atoms): 43 to 144 s each on 4 vCPUs (AMD EPYC, Intel Xeon).", "PBEsol relaxation, in VASP, 8 runs (210 atoms): 405 to 8,297 s each on 32 vCPUs (AMD EPYC, Intel Xeon).", "r²SCAN single point with optical matrix elements, in VASP, 6 runs (210 atoms): 1,344 to 2,931 s each on 32 vCPUs (AMD EPYC, Intel Xeon).", "PBEsol single point with optical matrix elements, in VASP, 6 runs (210 atoms): 1,406 to 2,112 s each on 32 vCPUs (AMD EPYC, Intel Xeon).", "LDA single point with optical matrix elements, in VASP, 6 runs (210 atoms): 1,351 to 3,536 s each on 32 vCPUs (AMD EPYC)."]}